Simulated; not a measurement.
{"pair": "C–Pb", "atomic_numbers": [6, 82], "series": ["Short-range repulsion between C and another atom", "Short-range repulsion between Pb and another atom"], "about": "The energy of two neutral atoms as they're pushed together, over that of the separate atoms in the same method. It sets how an ion scatters and slows in plasma etching, sputtering and implantation. Each value is that of the lowest electronic state found with the nuclei at rest. A real collision can be too fast to stay in that state, and can eject electrons, and in a solid the neighbours change the last few eV.", "method": "All-electron calculations in PySCF, spin-unrestricted, with scalar relativity (spin-free X2C), Gaussian nuclei, density fitting and no spin–orbit coupling. The basis is Dyall's uncontracted all-electron triple-zeta one, to which we added even-tempered diffuse functions, and d and f functions in its gaps. It has no counterpoise correction. Of the functionals, r²SCAN is the main one, and only ωB97M-V has a term for dispersion.", "search": "At each distance r²SCAN searched the spins and the numbers of filled σ, π, δ and φ orbitals, in the like double-zeta basis, with real orbitals and the symmetry C2v. It moved one electron at a time, tried the neighbouring distances' configurations and orbitals, and tried opposite spins on the two atoms. The other methods ranked up to twelve of its configurations within 2 eV of its lowest, in that basis. Its own lowest few and each of theirs were then run in the triple-zeta basis, where each method gives its lowest. They all start from r²SCAN's orbitals, so they can miss a state that it puts higher or lacks, as where Hartree–Fock would part the two spins further, or slide into another of the same symmetry. No solution's stability was tested, so one may be a saddle point, and too high. For each free atom, up to eight within 2 eV were run in every method. A d-block atom was also run from every high-spin filling of its s and d orbitals, and of their hybrids. Under about 100 eV, Hartree–Fock then made a like search of its own for the pair, and gives the lower of its two results. MP2 and CCSD(T) weren't run on that search's states.", "correlated_methods": "CCSD(T) is unrestricted MP2 in the triple-zeta basis, plus the difference between CCSD(T) and MP2 in the double-zeta one, without its highest empty orbitals. For the pair it's the lowest over the configurations that are lowest in r²SCAN, ωB97M-V or MP2. A run with an amplitude over 0.6 has broken down, and isn't counted, for the pair or for an atom. CCSD(T) also needs the same Hartree–Fock determinant in both bases. So under 100 eV it isn't given where a jump in the difference between their MP2 correlation energies suggests otherwise, as at about 0.2% of points. MP2 and CCSD(T) correlate the outer 24 of the 88 electrons, and are given only at distances where a gap still lies between those and the rest. In MP2 tests of four heavy pairs that freeze shallow shells, that raised the repulsion by up to 4% at 20 to 110 eV, and by up to 16% at a few eV.", "formulas": "ZBL, Kr–C and Molière aren't calculations of this pair. They're the general screened Coulomb formulas that simulators of sputtering and implantation use, with the last two on Firsov's screening length, as in SDTrimSP's manual (Mutzke et al., report IPP 2019-02).", "numerical_checks": "A sample of 89 pairs was searched again, about twice as widely. Atoms with open d shells are the hardest to search, and there is one such atom in 39 of those pairs, and two in 14. Of the sample's 1845 distances, the second search was over 0.05 eV lower at 5 (at worst by 0.08 eV, for Mg–La at 2.2 Å, or 4% of its energy of 2.11 eV), and the first at 4 (at worst by 0.12 eV, for Br–Zr at 2 Å, or 7.1% of its energy of -1.67 eV). At 24 test geometries of 12 pairs, a much finer grid, exact integrals on the same density, and dropping fewer nearly dependent functions each moved r²SCAN's repulsion by at most 0.004 eV, and at most 0.7%.", "lab_check": "This sort of pair hasn't been checked against measurements, which we have only for pairs of noble gases. Pairs of noble gases missed our check against 26 curves of 14 pairs, which were fitted to the scattering of fast beams between 1954 and 1974, and mostly come from one review (Leonas, Sov. Phys. Usp. 15, 266 (1973)). At the middles of those curves, from 0.4 to 78 eV, r²SCAN's closest approach is off by a mean 5.4% (the mark was 5%, the signed mean is +3.7% and the worst 13%), CCSD(T)'s by 5.4% and the ZBL formula's by 9.7%. In its changes between pairs, of a mean 0.61 Å, r²SCAN is off by 21% (the mark was a third), with the right sign in 219 of the 222 over 0.1 Å.", "doubts": ["All the methods lack spin–orbit coupling, which is strong in Pb. In rough tests of six pairs with W, Pt, Pb or Bi (smeared r²SCAN without spin, in the double-zeta basis), it raised the repulsion by 8 to 48% at 2 to 5 eV, and moved it by up to 5% near 35 eV, and by at most 0.6% over 200 eV. So the last few eV are probably too low, and the free atom's spin needn't be the real one's."], "free_atoms_in_r²SCAN": {"C": {"spin": 2, "highest_filled_level_eV": -6.57}, "Pb": {"spin": 2, "highest_filled_level_eV": -4.2}}, "energies_eV": [{"distance_Å": 0.2, "r²SCAN": 7786.8, "LDA": 7778.7, "PBE0": 7784.8, "ωB97M-V": 7786.1, "Hartree–Fock": 7787.5, "ZBL": 8724.3, "Kr–C": 8077.4, "Molière": 7886.8}, {"distance_Å": 0.25, "r²SCAN": 4850.2, "LDA": 4841.6, "PBE0": 4848.9, "ωB97M-V": 4850.6, "Hartree–Fock": 4854.3, "ZBL": 5374.1, "Kr–C": 4968.7, "Molière": 4983.0}, {"distance_Å": 0.3, "r²SCAN": 3180.6, "LDA": 3173.1, "PBE0": 3179.8, "ωB97M-V": 3181.0, "Hartree–Fock": 3185.5, "MP2": 3181.7, "CCSD(T)": 3182.4, "ZBL": 3504.3, "Kr–C": 3235.9, "Molière": 3363.9}, {"distance_Å": 0.35, "r²SCAN": 2153.9, "LDA": 2147.5, "PBE0": 2153.1, "ωB97M-V": 2154.0, "Hartree–Fock": 2157.6, "MP2": 2154.3, "CCSD(T)": 2154.8, "ZBL": 2383.6, "Kr–C": 2194.9, "Molière": 2376.3}, {"distance_Å": 0.4, "r²SCAN": 1511.7, "LDA": 1505.8, "PBE0": 1511.1, "ωB97M-V": 1511.8, "Hartree–Fock": 1515.3, "MP2": 1512.1, "CCSD(T)": 1512.6, "ZBL": 1675.8, "Kr–C": 1535.7, "Molière": 1733.0}, {"distance_Å": 0.45, "r²SCAN": 1094.4, "LDA": 1088.8, "PBE0": 1093.8, "ωB97M-V": 1094.5, "Hartree–Fock": 1098.2, "MP2": 1095.0, "CCSD(T)": 1095.5, "ZBL": 1209.9, "Kr–C": 1101.7, "Molière": 1293.2}, {"distance_Å": 0.5, "r²SCAN": 808.8, "LDA": 803.5, "PBE0": 808.3, "ωB97M-V": 808.9, "Hartree–Fock": 812.6, "MP2": 809.5, "CCSD(T)": 810.0, "ZBL": 892.8, "Kr–C": 806.9, "Molière": 981.4}, {"distance_Å": 0.6, "r²SCAN": 455.9, "LDA": 451.2, "PBE0": 455.3, "ωB97M-V": 455.9, "Hartree–Fock": 459.3, "MP2": 456.3, "CCSD(T)": 456.8, "ZBL": 511.9, "Kr–C": 455.0, "Molière": 585.9}, {"distance_Å": 0.7, "r²SCAN": 264.8, "LDA": 260.9, "PBE0": 264.3, "ωB97M-V": 264.7, "Hartree–Fock": 267.9, "MP2": 264.8, "CCSD(T)": 265.4, "ZBL": 309.2, "Kr–C": 270.3, "Molière": 361.3}, {"distance_Å": 0.8, "r²SCAN": 158.7, "LDA": 155.3, "PBE0": 158.3, "ωB97M-V": 158.5, "Hartree–Fock": 161.8, "MP2": 158.4, "CCSD(T)": 159.1, "ZBL": 194.1, "Kr–C": 166.9, "Molière": 227.9}, {"distance_Å": 0.9, "r²SCAN": 97.45, "LDA": 94.51, "PBE0": 97.19, "ωB97M-V": 97.35, "Hartree–Fock": 100.8, "MP2": 96.97, "CCSD(T)": 97.8, "ZBL": 125.5, "Kr–C": 106.2, "Molière": 146.1}, {"distance_Å": 1.0, "r²SCAN": 60.58, "LDA": 57.92, "PBE0": 60.4, "ωB97M-V": 60.53, "Hartree–Fock": 64.16, "MP2": 59.97, "CCSD(T)": 60.86, "ZBL": 83.19, "Kr–C": 69.06, "Molière": 94.88}, {"distance_Å": 1.1, "r²SCAN": 37.53, "LDA": 35.09, "PBE0": 37.42, "ωB97M-V": 37.56, "Hartree–Fock": 41.3, "MP2": 36.81, "CCSD(T)": 37.75, "ZBL": 56.27, "Kr–C": 45.68, "Molière": 62.23}, {"distance_Å": 1.2, "r²SCAN": 22.76, "LDA": 20.51, "PBE0": 22.73, "ωB97M-V": 22.89, "Hartree–Fock": 26.68, "MP2": 21.96, "CCSD(T)": 22.92, "ZBL": 38.76, "Kr–C": 30.62, "Molière": 41.16}, {"distance_Å": 1.3, "r²SCAN": 13.22, "LDA": 11.13, "PBE0": 13.24, "ωB97M-V": 13.43, "Hartree–Fock": 17.22, "MP2": 12.37, "CCSD(T)": 13.29, "ZBL": 27.13, "Kr–C": 20.74, "Molière": 27.42}, {"distance_Å": 1.4, "r²SCAN": 7.064, "LDA": 5.112, "PBE0": 7.12, "ωB97M-V": 7.342, "Hartree–Fock": 11.0, "MP2": 6.219, "CCSD(T)": 7.044, "ZBL": 19.27, "Kr–C": 14.16, "Molière": 18.37}, {"distance_Å": 1.5, "r²SCAN": 3.168, "LDA": 1.329, "PBE0": 3.241, "ωB97M-V": 3.474, "Hartree–Fock": 6.875, "MP2": 2.369, "CCSD(T)": 3.065, "ZBL": 13.88, "Kr–C": 9.735, "Molière": 12.37}, {"distance_Å": 1.6, "r²SCAN": 0.781, "LDA": -0.965, "PBE0": 0.86, "ωB97M-V": 1.088, "Hartree–Fock": 3.646, "MP2": 0.044, "CCSD(T)": 0.609, "ZBL": 10.12, "Kr–C": 6.73, "Molière": 8.369}, {"distance_Å": 1.8, "r²SCAN": -2.011, "LDA": -3.222, "PBE0": -1.947, "ωB97M-V": -1.693, "Hartree–Fock": 0.158, "MP2": -1.969, "CCSD(T)": -1.715, "ZBL": 5.57, "Kr–C": 3.259, "Molière": 3.873}, {"distance_Å": 2.0, "r²SCAN": -2.926, "LDA": -4.013, "PBE0": -2.82, "ωB97M-V": -2.582, "Hartree–Fock": -1.138, "MP2": -2.251, "CCSD(T)": -2.622, "ZBL": 3.186, "Kr–C": 1.6, "Molière": 1.815}], "closest_approach": {"about": "The turning point of a head-on collision with that energy in the centre-of-mass frame, by interpolating each method's energies.", "values": [{"energy_eV": 1, "distance_Å": {"r²SCAN": 1.589, "LDA": 1.512, "PBE0": 1.593, "ωB97M-V": 1.605, "Hartree–Fock": 1.731, "MP2": 1.551, "CCSD(T)": 1.58, "ZBL": 2.454, "Kr–C": 2.134, "Molière": 2.159}, "formulas'_errors_in_%_of_r²SCAN's_distance": {"ZBL": 54.4, "Kr–C": 34.3, "Molière": 35.9}, "of_the_methods_but_Hartree–Fock": {"spread_in_%_of_r²SCAN's_distance": 5.8, "against_ZBL": "all stop the atoms closer together"}}, {"energy_eV": 3, "distance_Å": {"r²SCAN": 1.506, "LDA": 1.45, "PBE0": 1.508, "ωB97M-V": 1.517, "Hartree–Fock": 1.626, "MP2": 1.48, "CCSD(T)": 1.502, "ZBL": 2.022, "Kr–C": 1.823, "Molière": 1.867}, "formulas'_errors_in_%_of_r²SCAN's_distance": {"ZBL": 34.3, "Kr–C": 21.1, "Molière": 24.0}, "of_the_methods_but_Hartree–Fock": {"spread_in_%_of_r²SCAN's_distance": 4.4, "against_ZBL": "all stop the atoms closer together"}}, {"energy_eV": 10, "distance_Å": {"r²SCAN": 1.347, "LDA": 1.316, "PBE0": 1.347, "ωB97M-V": 1.351, "Hartree–Fock": 1.421, "MP2": 1.333, "CCSD(T)": 1.347, "ZBL": 1.604, "Kr–C": 1.493, "Molière": 1.554}, "formulas'_errors_in_%_of_r²SCAN's_distance": {"ZBL": 19.1, "Kr–C": 10.9, "Molière": 15.4}, "of_the_methods_but_Hartree–Fock": {"spread_in_%_of_r²SCAN's_distance": 2.6, "against_ZBL": "all stop the atoms closer together"}}, {"energy_eV": 30, "distance_Å": {"r²SCAN": 1.146, "LDA": 1.13, "PBE0": 1.145, "ωB97M-V": 1.146, "Hartree–Fock": 1.173, "MP2": 1.141, "CCSD(T)": 1.147, "ZBL": 1.271, "Kr–C": 1.205, "Molière": 1.278}, "formulas'_errors_in_%_of_r²SCAN's_distance": {"ZBL": 11.0, "Kr–C": 5.2, "Molière": 11.5}, "of_the_methods_but_Hartree–Fock": {"spread_in_%_of_r²SCAN's_distance": 1.5, "against_ZBL": "all stop the atoms closer together"}}, {"energy_eV": 100, "distance_Å": {"r²SCAN": 0.895, "LDA": 0.888, "PBE0": 0.894, "ωB97M-V": 0.894, "Hartree–Fock": 0.902, "MP2": 0.894, "CCSD(T)": 0.895, "ZBL": 0.955, "Kr–C": 0.914, "Molière": 0.988}, "formulas'_errors_in_%_of_r²SCAN's_distance": {"ZBL": 6.7, "Kr–C": 2.1, "Molière": 10.4}, "of_the_methods_but_Hartree–Fock": {"spread_in_%_of_r²SCAN's_distance": 0.8, "against_ZBL": "all stop the atoms closer together"}}, {"energy_eV": 300, "distance_Å": {"r²SCAN": 0.676, "LDA": 0.674, "PBE0": 0.676, "ωB97M-V": 0.676, "Hartree–Fock": 0.678, "MP2": 0.677, "CCSD(T)": 0.677, "ZBL": 0.706, "Kr–C": 0.679, "Molière": 0.74}, "formulas'_errors_in_%_of_r²SCAN's_distance": {"ZBL": 4.4, "Kr–C": 0.4, "Molière": 9.4}, "of_the_methods_but_Hartree–Fock": {"spread_in_%_of_r²SCAN's_distance": 0.4, "against_ZBL": "all stop the atoms closer together"}}, {"energy_eV": 1000, "distance_Å": {"r²SCAN": 0.4647, "LDA": 0.4638, "PBE0": 0.4646, "ωB97M-V": 0.4647, "Hartree–Fock": 0.4653, "MP2": 0.4648, "CCSD(T)": 0.4648, "ZBL": 0.481, "Kr–C": 0.4652, "Molière": 0.4965}, "formulas'_errors_in_%_of_r²SCAN's_distance": {"ZBL": 3.5, "Kr–C": 0.1, "Molière": 6.9}, "of_the_methods_but_Hartree–Fock": {"spread_in_%_of_r²SCAN's_distance": 0.2, "against_ZBL": "all stop the atoms closer together"}}, {"energy_eV": 3000, "distance_Å": {"r²SCAN": 0.3073, "LDA": 0.307, "PBE0": 0.3072, "ωB97M-V": 0.3073, "Hartree–Fock": 0.3075, "MP2": 0.3072, "CCSD(T)": 0.3072, "ZBL": 0.3196, "Kr–C": 0.3094, "Molière": 0.3159}, "formulas'_errors_in_%_of_r²SCAN's_distance": {"ZBL": 4.0, "Kr–C": 0.7, "Molière": 2.8}, "of_the_methods_but_Hartree–Fock": {"spread_in_%_of_r²SCAN's_distance": 0.1, "against_ZBL": "all stop the atoms closer together"}}]}, "momentum_transfer_cross_section": {"about": "The classical scattering integral of 1 − cos θ over the impact area, at that energy in the centre-of-mass frame, by our own quadrature. A calculated curve counts only where it's positive, so the pair's attraction is left out. The nuclear stopping is the energy that the moving atom loses to one at rest, integrated over the impact area, and so is that area times half its loss in a head-on collision. It's for the elements' mean masses, and leaves out electronic stopping.", "values": [{"energy_eV": 100, "area_Å²": {"r²SCAN": 2.98, "LDA": 2.94, "PBE0": 2.98, "ωB97M-V": 2.98, "Hartree–Fock": 3.05, "MP2": 2.98, "CCSD(T)": 2.99, "ZBL": 3.42, "Kr–C": 3.13, "Molière": 3.61}, "formulas'_errors_in_%_of_r²SCAN's_area": {"ZBL": 14.7, "Kr–C": 4.8, "Molière": 20.9}, "nuclear_stopping": {"C on Pb": {"energy_in_the_laboratory_eV": 106, "eV_Å²": {"r²SCAN": 32.7, "ZBL": 37.5}}, "Pb on C": {"energy_in_the_laboratory_eV": 1825, "eV_Å²": {"r²SCAN": 564.0, "ZBL": 647.0}}}}, {"energy_eV": 300, "area_Å²": {"r²SCAN": 1.76, "LDA": 1.75, "PBE0": 1.76, "ωB97M-V": 1.76, "Hartree–Fock": 1.77, "MP2": 1.76, "CCSD(T)": 1.77, "ZBL": 1.94, "Kr–C": 1.79, "Molière": 2.12}, "formulas'_errors_in_%_of_r²SCAN's_area": {"ZBL": 9.9, "Kr–C": 1.5, "Molière": 20.2}, "nuclear_stopping": {"C on Pb": {"energy_in_the_laboratory_eV": 317, "eV_Å²": {"r²SCAN": 58.0, "ZBL": 63.8}}, "Pb on C": {"energy_in_the_laboratory_eV": 5475, "eV_Å²": {"r²SCAN": 1000.0, "ZBL": 1100.0}}}}, {"energy_eV": 1000, "area_Å²": {"r²SCAN": 0.883, "LDA": 0.879, "PBE0": 0.882, "ωB97M-V": 0.883, "Hartree–Fock": 0.885, "MP2": 0.884, "CCSD(T)": 0.884, "ZBL": 0.943, "Kr–C": 0.879, "Molière": 1.03}, "formulas'_errors_in_%_of_r²SCAN's_area": {"ZBL": 6.8, "Kr–C": -0.4, "Molière": 16.4}, "nuclear_stopping": {"C on Pb": {"energy_in_the_laboratory_eV": 1058, "eV_Å²": {"r²SCAN": 96.8, "ZBL": 103.0}}, "Pb on C": {"energy_in_the_laboratory_eV": 18251, "eV_Å²": {"r²SCAN": 1670.0, "ZBL": 1780.0}}}}, {"energy_eV": 3000, "area_Å²": {"r²SCAN": 0.409, "LDA": 0.408, "PBE0": 0.409, "ωB97M-V": 0.409, "Hartree–Fock": 0.409, "MP2": 0.409, "CCSD(T)": 0.409, "ZBL": 0.44, "Kr–C": 0.412, "Molière": 0.451}, "formulas'_errors_in_%_of_r²SCAN's_area": {"ZBL": 7.5, "Kr–C": 0.9, "Molière": 10.3}, "nuclear_stopping": {"C on Pb": {"energy_in_the_laboratory_eV": 3174, "eV_Å²": {"r²SCAN": 134.0, "ZBL": 145.0}}, "Pb on C": {"energy_in_the_laboratory_eV": 54753, "eV_Å²": {"r²SCAN": 2320.0, "ZBL": 2490.0}}}}]}, "electronic_states": {"about": "In r²SCAN. The screening is the energy as a share of the bare nuclei's repulsion. The spin is the excess of electrons with one spin over those with the other, or 2S. Where S² is well over S(S + 1), the determinant mixes several spin states, and its spin needn't be the true ground state's. Other methods' spins are given where their lowest configuration's differs. A dipole is positive if the second atom's end is. The next configuration's energy is over the lowest's, and is given only where one that was run lies within 1 eV. It has to differ in its numbers of σ, π, δ or φ electrons, or of doubly filled orbitals.", "values": [{"distance_Å": 0.2, "screening": 0.22, "electrons": "32 σ, 36 π, 16 δ, 4 φ", "spin": 0, "S²": 0.0, "highest_filled_level_eV": -2.94, "dipole_D": 1.47, "starts_tried": 7}, {"distance_Å": 0.25, "screening": 0.171, "electrons": "32 σ, 36 π, 16 δ, 4 φ", "spin": 0, "S²": 0.0, "highest_filled_level_eV": -3.13, "dipole_D": 2.21, "starts_tried": 8}, {"distance_Å": 0.3, "screening": 0.135, "electrons": "32 σ, 36 π, 16 δ, 4 φ", "spin": 0, "S²": 0.0, "highest_filled_level_eV": -4.31, "dipole_D": 1.29, "starts_tried": 5}, {"distance_Å": 0.35, "screening": 0.106, "electrons": "32 σ, 36 π, 16 δ, 4 φ", "spin": 0, "S²": 0.0, "highest_filled_level_eV": -5.17, "dipole_D": 0.2, "starts_tried": 5}, {"distance_Å": 0.4, "screening": 0.0854, "electrons": "32 σ, 36 π, 16 δ, 4 φ", "spin": 0, "S²": 0.0, "highest_filled_level_eV": -5.45, "dipole_D": -1.01, "starts_tried": 5}, {"distance_Å": 0.45, "screening": 0.0695, "electrons": "32 σ, 36 π, 16 δ, 4 φ", "spin": 0, "S²": 0.0, "highest_filled_level_eV": -5.92, "dipole_D": -2.28, "starts_tried": 5}, {"distance_Å": 0.5, "screening": 0.0571, "electrons": "32 σ, 36 π, 16 δ, 4 φ", "spin": 0, "S²": 0.0, "highest_filled_level_eV": -7.04, "dipole_D": -2.3, "starts_tried": 5}, {"distance_Å": 0.6, "screening": 0.0386, "electrons": "32 σ, 36 π, 16 δ, 4 φ", "spin": 0, "S²": 0.0, "highest_filled_level_eV": -6.6, "dipole_D": -1.43, "starts_tried": 5}, {"distance_Å": 0.7, "screening": 0.0262, "electrons": "32 σ, 36 π, 16 δ, 4 φ", "spin": 0, "S²": 0.0, "highest_filled_level_eV": -6.54, "dipole_D": -1.02, "starts_tried": 5}, {"distance_Å": 0.8, "screening": 0.0179, "electrons": "32 σ, 36 π, 16 δ, 4 φ", "spin": 0, "S²": 0.0, "highest_filled_level_eV": -6.58, "dipole_D": -0.51, "starts_tried": 5}, {"distance_Å": 0.9, "screening": 0.0124, "electrons": "32 σ, 36 π, 16 δ, 4 φ", "spin": 0, "S²": 0.0, "highest_filled_level_eV": -6.67, "dipole_D": 0.15, "starts_tried": 5}, {"distance_Å": 1.0, "screening": 0.00855, "electrons": "32 σ, 36 π, 16 δ, 4 φ", "spin": 0, "S²": 0.0, "highest_filled_level_eV": -6.75, "dipole_D": 0.85, "starts_tried": 5}, {"distance_Å": 1.1, "screening": 0.00583, "electrons": "32 σ, 36 π, 16 δ, 4 φ", "spin": 0, "S²": 0.0, "highest_filled_level_eV": -6.78, "dipole_D": 1.46, "starts_tried": 5}, {"distance_Å": 1.2, "screening": 0.00386, "electrons": "32 σ, 36 π, 16 δ, 4 φ", "spin": 0, "S²": 0.0, "highest_filled_level_eV": -6.73, "dipole_D": 1.9, "starts_tried": 12}, {"distance_Å": 1.3, "screening": 0.00243, "electrons": "32 σ, 36 π, 16 δ, 4 φ", "spin": 0, "S²": 0.0, "highest_filled_level_eV": -6.6, "dipole_D": 2.2, "starts_tried": 14}, {"distance_Å": 1.4, "screening": 0.0014, "electrons": "32 σ, 36 π, 16 δ, 4 φ", "spin": 0, "S²": 0.0, "highest_filled_level_eV": -6.43, "dipole_D": 2.43, "starts_tried": 16}, {"distance_Å": 1.5, "screening": 0.000671, "electrons": "32 σ, 36 π, 16 δ, 4 φ", "spin": 0, "S²": 0.0, "highest_filled_level_eV": -6.23, "dipole_D": 2.61, "next_configuration_eV": 0.9, "starts_tried": 14}, {"distance_Å": 1.6, "screening": 0.000176, "electrons": "32 σ, 36 π, 16 δ, 4 φ", "spin": 0, "S²": 0.0, "highest_filled_level_eV": -6.04, "dipole_D": 2.78, "spin_in_other_methods": {"Hartree–Fock": 2}, "next_configuration_eV": 0.26, "starts_tried": 20}, {"distance_Å": 1.8, "screening": -0.000511, "electrons": "33 σ, 35 π, 16 δ, 4 φ", "spin": 2, "S²": 2.05, "highest_filled_level_eV": -5.28, "dipole_D": 2.28, "spin_in_other_methods": {"MP2": 0}, "next_configuration_eV": 0.71, "starts_tried": 27}, {"distance_Å": 2.0, "screening": -0.000826, "electrons": "33 σ, 35 π, 16 δ, 4 φ", "spin": 2, "S²": 2.19, "highest_filled_level_eV": -4.85, "dipole_D": 2.68, "next_configuration_eV": 0.52, "starts_tried": 27}]}, "convergence_with_the_basis": [{"distance_Å": 0.3, "r²SCAN_eV": {"double_zeta": 3193.9, "triple_zeta": 3180.6, "quadruple_zeta": 3179.0}, "triple_over_quadruple_in_%": 0.1}, {"distance_Å": 0.7, "r²SCAN_eV": {"double_zeta": 269.5, "triple_zeta": 264.8, "quadruple_zeta": 264.1}, "triple_over_quadruple_in_%": 0.3}, {"distance_Å": 1.2, "r²SCAN_eV": {"double_zeta": 23.63, "triple_zeta": 22.76, "quadruple_zeta": 22.67}, "triple_over_quadruple_in_%": 0.4}, {"distance_Å": 1.5, "r²SCAN_eV": {"double_zeta": 3.399, "triple_zeta": 3.168, "quadruple_zeta": 3.143}, "triple_over_quadruple_in_%": 0.8}], "against_VASP": {"about": "How close VASP's PAW files can come. These are other runs than those above: r²SCAN without spin and with Fermi smearing of 0.3 eV, for the pair and its atoms, so that both codes treat spin and occupations alike. The values are free energies. VASP had its PBE-made files, a cubic box of 11 Å and the stated cutoff. Its error is against PySCF with all electrons, and includes those of its frozen cores, its overlapping spheres, its cutoff and its box, and that of PySCF's basis. The box's reached 3.5% in tests with Cs, at 3 eV. VASP's error is given as a percentage only where the all-electron repulsion is over 3 eV. A null is a run that didn't converge or finish, as VASP's may not where its spheres overlap far.", "values": [{"distance_Å": 0.8, "all_electrons_eV": 157.6, "VASP_eV": {"C and Pb at 400 eV": 88.09, "C and Pb_d at 400 eV": 154.3, "C_h_GW and Pb_sv_GW at 900 eV": 146.5}, "error_in_%": {"C and Pb at 400 eV": -44.1, "C and Pb_d at 400 eV": -2.1, "C_h_GW and Pb_sv_GW at 900 eV": -7.1}}, {"distance_Å": 0.9, "all_electrons_eV": 96.44, "VASP_eV": {"C and Pb at 400 eV": 63.1, "C and Pb_d at 400 eV": 98.84, "C_h_GW and Pb_sv_GW at 900 eV": 93.94}, "error_in_%": {"C and Pb at 400 eV": -34.6, "C and Pb_d at 400 eV": 2.5, "C_h_GW and Pb_sv_GW at 900 eV": -2.6}}, {"distance_Å": 1.0, "all_electrons_eV": 59.57, "VASP_eV": {"C and Pb at 400 eV": 44.42, "C and Pb_d at 400 eV": 62.4, "C_h_GW and Pb_sv_GW at 900 eV": 59.7}, "error_in_%": {"C and Pb at 400 eV": -25.4, "C and Pb_d at 400 eV": 4.7, "C_h_GW and Pb_sv_GW at 900 eV": 0.2}}, {"distance_Å": 1.1, "all_electrons_eV": 36.51, "VASP_eV": {"C and Pb at 400 eV": 30.47, "C and Pb_d at 400 eV": 38.47, "C_h_GW and Pb_sv_GW at 900 eV": 37.03}, "error_in_%": {"C and Pb at 400 eV": -16.5, "C and Pb_d at 400 eV": 5.4, "C_h_GW and Pb_sv_GW at 900 eV": 1.4}}, {"distance_Å": 1.2, "all_electrons_eV": 21.75, "VASP_eV": {"C and Pb at 400 eV": 20.1, "C and Pb_d at 400 eV": 22.77, "C_h_GW and Pb_sv_GW at 900 eV": 22.11}, "error_in_%": {"C and Pb at 400 eV": -7.6, "C and Pb_d at 400 eV": 4.7, "C_h_GW and Pb_sv_GW at 900 eV": 1.6}}, {"distance_Å": 1.3, "all_electrons_eV": 12.2, "VASP_eV": {"C and Pb at 400 eV": 12.46, "C and Pb_d at 400 eV": 12.6, "C_h_GW and Pb_sv_GW at 900 eV": 12.38}, "error_in_%": {"C and Pb at 400 eV": 2.1, "C and Pb_d at 400 eV": 3.3, "C_h_GW and Pb_sv_GW at 900 eV": 1.5}}, {"distance_Å": 1.4, "all_electrons_eV": 6.029, "VASP_eV": {"C and Pb at 400 eV": 6.921, "C and Pb_d at 400 eV": 6.129, "C_h_GW and Pb_sv_GW at 900 eV": 6.122}, "error_in_%": {"C and Pb at 400 eV": 14.8, "C and Pb_d at 400 eV": 1.7, "C_h_GW and Pb_sv_GW at 900 eV": 1.5}}, {"distance_Å": 1.5, "all_electrons_eV": 2.081, "VASP_eV": {"C and Pb at 400 eV": 3.019, "C and Pb_d at 400 eV": 2.082, "C_h_GW and Pb_sv_GW at 900 eV": 2.132}}, {"distance_Å": 1.6, "all_electrons_eV": -0.415, "VASP_eV": {"C and Pb at 400 eV": 0.355, "C and Pb_d at 400 eV": -0.428, "C_h_GW and Pb_sv_GW at 900 eV": -0.383}}, {"distance_Å": 1.8, "all_electrons_eV": -2.917, "VASP_eV": {"C and Pb at 400 eV": -2.513, "C and Pb_d at 400 eV": -2.91, "C_h_GW and Pb_sv_GW at 900 eV": -2.9}}, {"distance_Å": 2.0, "all_electrons_eV": -3.722, "VASP_eV": {"C and Pb at 400 eV": -3.545, "C and Pb_d at 400 eV": -3.714, "C_h_GW and Pb_sv_GW at 900 eV": -3.716}}]}, "run_times": ["a free atom's levels in PySCF, in r²SCAN and then Hartree–Fock, to choose its frozen core, 2 runs (1 atoms): 2 to 9 s each on 16 vCPUs (AMD EPYC).", "all-electron runs of a free atom in PySCF: a search of its configurations in r²SCAN, and then LDA, PBE0, ωB97M-V, Hartree–Fock, MP2 and CCSD(T), 2 runs (1 atoms): 6 to 93 s each on 16 vCPUs (AMD EPYC).", "all-electron runs of the pair at each distance in PySCF: a search of its configurations in r²SCAN, and then LDA, PBE0, ωB97M-V, Hartree–Fock, MP2 and CCSD(T) (2 atoms): 1,528 s on 32 vCPUs (AMD EPYC).", "a search of the pair's configurations, in all-electron Hartree–Fock in PySCF (2 atoms): 975 s on 16 vCPUs (Intel Xeon).", "a wider search of the pair's configurations, in all-electron r²SCAN in PySCF (2 atoms): 359 s on 32 vCPUs (AMD EPYC).", "all-electron r²SCAN single points without spin in PySCF, of the pair and its atoms (2 atoms): 97 s on 16 vCPUs (AMD EPYC)."]}